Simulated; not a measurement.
{"formula": "Co3PaO6", "space_group": "P-1", "property": "band gap", "method": {"name": "HSE06, without phonons or spin–orbit coupling, but for the values that name the coupling", "program": "dft", "known_error": "In our tests on 44 magnetic insulators of 3d metals, HSE06 missed the measured gap, mostly an edge of absorption, by 0.7 eV on average, and was usually too wide."}, "notes": ["The least direct gap is taken within one spin.", "That is with the moments along c, and is only an estimate, since a magnet's band edges may be other states in the two methods.", "Coordinates of k are in the reciprocal axes of the conventional cell.", "The remaining notes are on the crystal's structure and ground state.", "Few compounds of Pa have been made, so a missing competing phase is likelier than usual.", "r²SCAN+U can choose the wrong magnetic order, or give one to a crystal that really has none."], "values": {"band_gap_eV": 2.34, "gap_type": "between opposite spins", "valence_top_at": "zone-boundary point k = (0, 0.5, 0)", "conduction_bottom_at": "zone-boundary point k = (0.5, 0.5, 0.5)", "least_direct_gap_eV": 2.52, "least_direct_gap_at": "zone-boundary point k = (0, 0.5, 0)", "band_gap_with_spin_orbit_eV": 2.33, "sizes_of_the_largest_moments_within_atomic_spheres_μB": {"Co": 2.62}}, "structure": {"cell": {"a": 5.648, "b": 6.055, "c": 6.014, "alpha": 59.47, "beta": 64.41, "gamma": 89.66}, "sites": [["Co", "1a", 0, 0, 0], ["Co", "1b", 0, 0, 0.5], ["Co", "1c", 0, 0.5, 0], ["Pa", "1h", 0.5, 0.5, 0.5], ["O", "2i", 0.1949, 0.1986, 0.5938], ["O", "2i", 0.2188, 0.7163, 0.5739], ["O", "2i", 0.2111, 0.2257, 0.0085]], "relaxed_in": "r²SCAN+U (U = 2.3 eV on Co)", "starting_structure": "a calculated one from the Alexandria database"}, "ground_state": {"method": "r²SCAN+U", "program": "dft", "energy_above_hull_meV_per_atom": 253, "band_gap_eV": 1.05, "band_gap_with_spin_orbit_eV": 1.04, "magnetic_order": "ferrimagnetic"}, "notes_on_the_results": {"notes": ["The valence top is in the majority spin, and the conduction bottom in the other.", "The gap with spin–orbit coupling is HSE06's, less the 0.01 eV that the coupling takes from the gap in r²SCAN+U on this structure."]}, "run_times": {"this_property": ["HSE06 single point with band energies (10 atoms, 60 k-points, bands at 7 k-points, spin-polarised): 8.1 min on 16 vCPUs (AMD EPYC)."]}}